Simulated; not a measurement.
{"formula": "HgAu2S2", "space_group": "C2/m", "property": "band gap", "method": {"name": "HSE06, without phonons or spin–orbit coupling, but for the values that name the coupling", "program": "dft", "known_error": "In our tests on 150 semiconductors to which it gave 1 to 4 eV, HSE06 missed the measured gap by 0.3 eV on average, and was up to about 1 eV too narrow in ionic ones."}, "notes": ["The change that spin–orbit coupling makes to the gap is from HSE06 made self-consistent with it.", "In our tests on 16 gaps under 4 eV, HSE06 with the coupling was 0.2 eV narrower than measured on average, and it can be 1 eV narrower in an ionic crystal.", "Coordinates of k are in the reciprocal axes of the conventional cell."], "structure": {"cell": {"a": 6.858, "b": 6.769, "c": 5.148, "beta": 92.18}, "sites": [["Hg", "2a", 0, 0, 0], ["Au", "4f", 0.25, 0.25, 0.5], ["S", "4i", 0.3041, 0, 0.7978]], "relaxed_in": "r²SCAN+rVV10", "starting_structure": "a calculated one from the Open Quantum Materials Database"}, "values": {"band_gap_eV": 2.07, "gap_type": "indirect", "valence_top_at": "zone-boundary point k = (0, 0, 0.5)", "conduction_bottom_at": "zone-boundary point k = (1, 0, 0)", "least_direct_gap_eV": 2.4, "least_direct_gap_at": "zone-boundary point k = (1, 0, 0)", "band_gap_with_spin_orbit_eV": 1.96, "least_direct_gap_with_spin_orbit_eV": 2.26}, "ground_state": {"method": "r²SCAN+rVV10", "program": "dft", "energy_above_hull_meV_per_atom": 0, "band_gap_eV": 1.49, "band_gap_with_spin_orbit_eV": 1.38, "magnetic_order": "none"}, "run_times": {"this_property": ["HSE06 single point with band energies, 2 runs (5 atoms): 14 s (147 k-points, bands at 3 k-points) and 15 s (32 k-points, bands at 1 k-point) on 16 vCPUs.", "HSE06+SOC single point with band energies (5 atoms, 32 k-points, bands at 1 k-point): 24 s on 16 vCPUs (Intel Xeon).", "Together these used 14 vCPU-minutes."]}}